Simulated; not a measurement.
{"formula": "Ca4MgRu", "space_group": "C2/c", "property": "Mössbauer parameters", "of": {"nucleus": "99Ru"}, "method": {"name": "r²SCAN", "program": "dft", "known_error": "In our tests its isomer shifts missed 11 measured ones by 0.06 mm/s on average, of a range of 1.9."}, "notes": ["The parameters are for atoms at rest. Velocities are for the γ ray of 89.4 keV. The coupling is eQVzz, for the excited level's tabulated quadrupole moment Q of +231 mb (Stone, IAEA, INDC(NDS)-0833, 2021).", "The hyperfine field rests on the calculated magnetic order, leaves out its orbital and dipolar parts, which can be as large, and isn't given as a value. In our tests on two oxides, with parallel spins, it was 0.9 and 2.9 times the measured one.", "The isomer shift is against Ru metal, from the density at the nucleus by a straight line that is fitted to the measured shifts of 11 sites. Four of those are complex ions, which we calculated in salts of our own choice. We haven't compared this nucleus's calculated couplings with measured ones.", "The gradients are those of the magnetic state, whose order, uneven filling of the orbitals or slight distortion can give a site a gradient or an asymmetry that the structure's symmetry forbids.", "The remaining notes are on the crystal's structure and ground state.", "r²SCAN can give a metal moments that are too large, or that the real one lacks, and can choose the wrong order."], "caution": "The crystal's structure or ground state is in some doubt; see the notes after the results.", "structure": {"cell": {"a": 9.413, "b": 13.952, "c": 6.042, "beta": 108.76}, "sites": [["Ca", "8f", 0.1064, 0.1666, 0.0566], ["Ca", "8f", 0.2231, 0.423, 0.3645], ["Mg", "4e", 0, 0.6228, 0.25], ["Ru", "4e", 0, 0.0007, 0.25]], "relaxed_in": "r²SCAN", "starting_structure": "a calculated one from the Alexandria database"}, "values": {"sites": {"Ru": {"isomer_shift_mm_per_s": -0.02, "quadrupole_coupling_mm_per_s": -0.48, "Vzz_1e21_V_per_m2": -6.2, "asymmetry": 0.44, "Vzz_axis": "along c (towards a neighbouring Ru)", "contact_hyperfine_field_T": null}}}, "ground_state": {"method": "r²SCAN", "program": "dft", "energy_above_hull_meV_per_atom": 79, "magnetic_order": "antiferromagnetic"}, "notes_on_the_results": {"notes": ["At Ru the calculation gives a contact hyperfine field of size 0.9 T.", "By Löwdin's projections, Ru's d orbitals hold 7.66 electrons, and dxy + dx²−y² − (dxz + dyz)/2 − dz² is +0.29, with z along the axis of Vzz. These counts move charge from anions to cations, so they compare only between sites with like neighbours, and to about 0.03 electron. A positive imbalance makes Vzz more positive, but uneven p orbitals, which aren't counted, often outweigh it.", "The remaining notes are on the crystal's structure and ground state.", "The ground state leaves out spin–orbit coupling, which is strong on Ru, and can change or remove the moments, and with them the order and any gap."]}, "run_times": {"this_property": ["r²SCAN single point with electric field gradients, 2 runs (24 atoms, spin-polarised): 7.3 min (144 k-points) and 9.8 min (264 k-points) on 16 vCPUs (Intel Xeon).", "r²SCAN single point (24 atoms, 120 k-points, spin-polarised): 2.8 min on 16 vCPUs (AMD EPYC).", "Together these used 5.3 vCPU-hours."]}}